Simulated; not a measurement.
{"formula": "VPt3", "space_group": "I4/mmm", "property": "relaxed structure and ground state", "method": {"name": "PBE+D3", "program": "dft", "in_general": "The crystal is relaxed with density functional theory in a plane-wave PAW code, using PBE+D3, with spin. That is PBE, a GGA functional, with the D3(BJ) correction for dispersion forces. DFT starts from a learned potential's guess (PET-MAD or PET-OMat) where that lies near the starting structure, and from the starting structure too where the guess goes far. A few collinear magnetic orders are tried wherever a moment survives, and the relaxation keeps the starting symmetry unless such an order lowers it. All this is at 0 K, for perfectly ordered crystals, without zero-point energy, spin–orbit coupling or a Hubbard U."}, "values": {"volume_Å3_per_atom": 14.49, "density_g_per_cm3": 18.23, "formation_energy_eV_per_atom": -0.464, "band_gap_eV": 0.0, "magnetic_order": "antiferromagnetic", "net_spin_moment_μB_per_formula_unit": 0.0, "largest_atomic_spin_moment_μB": 0.74}, "structure": {"cell": {"a": 3.848, "c": 7.83}, "sites": [["V", "2a", 0, 0, 0], ["Pt", "2b", 0, 0, 0.5], ["Pt", "4d", 0, 0.5, 0.25]], "relaxed_in": "PBE+D3", "starting_structure": "a measured one from the Crystallography Open Database", "before_relaxation": {"space_group": "I4/mmm", "cell": {"a": 3.861, "c": 7.824}, "sites": [["V", "2a", 0, 0, 0], ["Pt", "2b", 0, 0, 0.5], ["Pt", "4d", 0, 0.5, 0.25]]}}, "measured": ["Measured at an unlisted temperature: a = 3.861 Å and c = 7.824 Å (Dwight et al., Acta Crystallographica 14, 75, 1961; COD 2311011). The relaxed volume is 0.6% smaller."], "notes_on_the_results": {"notes": ["Relaxed VPt₃: space group I4/mmm, 4 atoms in the primitive cell, 14.49 Å³ per atom, 18.23 g/cm³", "Neighbours: V has 12 Pt (4 at 2.72 and 8 at 2.74 Å) [cuboctahedron]. Pt1 has 4 V at 2.72 Å and 8 Pt at 2.74 Å [cuboctahedron]. Pt2 has 8 Pt (4 at 2.72 and 4 at 2.74 Å) and 4 V at 2.74 Å [cuboctahedron]. The shortest V–V distance is 3.85 Å.", "Formation energy: −0.464 eV per atom, from bcc V (space group Im-3m) and fcc Pt (space group Fm-3m).", "Magnetism: antiferromagnetic, with no net moment. Spins are opposed in all of the V–V pairs at 3.85 Å and in half at 4.77 Å. The spins form alternating (110) layers, 2.7 Å apart. The moments within atomic spheres, whose radii are about 0.4 of each atom's shortest bond and so grow with it, are V ±0.74, Pt1 ±0.04 μB.", "This is the lowest state found from five collinear starts. On the structure relaxed from parallel spins, rougher runs with fewer k-points give the states these energies in meV per V, by the share of V–V pairs that are opposed: this order (all at 3.85 Å and half at 4.77 Å), −7.3; none at 3.85 Å and all at 4.77 Å (0.6 μB on V), −3.5; parallel (0.6 μB on V), 0; no moments, +8.2. With each relaxed and with the full k-points, this state lies 7.9 meV per V below parallel spins.", "Band gap (PBE+D3): none, so it is a metal. The density of states at the Fermi level, averaged over about 0.1 eV, is 0.84 per eV per atom."]}, "run_times": {"this_calculation": ["The learned potential PET-OMat, first guess at the structure, which DFT may not use (4 atoms): 9 s on 4 vCPUs (Intel Xeon).", "PBE+D3 single point, 5 runs: from 4 s (4 atoms, 147 k-points, spin-polarised) to 15 s (8 atoms, 300 k-points, spin-polarised, light settings) on 4 vCPUs (Intel Xeon), summing to 42 s.", "PBE+D3 single point (8 atoms, 1,728 k-points, spin-polarised): 46 s on 16 vCPUs (Intel Xeon).", "PBE+D3 relaxation (4 atoms, 600 k-points, spin-polarised, 5 steps): 10 s on 4 vCPUs (Intel Xeon).", "PBE+D3 relaxation, 2 runs (spin-polarised, 4 steps): 18 s (8 atoms, 1,728 k-points) and 22 s (4 atoms, 3,456 k-points) on 16 vCPUs (AMD EPYC).", "PBE+D3 single point (8 atoms, 300 k-points, spin-polarised, light settings): 35 s on 4 vCPUs (Intel Xeon).", "PBE+D3 single point with band energies (8 atoms, 1,728 k-points, bands at 296 k-points, spin-polarised): 17 s on 16 vCPUs (AMD EPYC).", "s-dftd3, D3 dispersion energies at several volumes (4 atoms): 1 s on 4 vCPUs (Intel Xeon).", "Together these used 34 vCPU-minutes."]}}